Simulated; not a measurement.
{"formula": "Pt2AuB2", "space_group": "I4/mmm", "property": "relaxed structure and formation energy", "method": {"name": "r²SCAN", "program": "our DFT code", "known_error": "On alloys and other crystals with few anions or none in our tests, it missed measured formation enthalpies by 0.05 eV per atom and volumes by 1.5% on average. Its competing phases and elements may have used any of our builds. Put on one zero, their energies agreed within 0.13 meV per atom in nine of ten, but about one magnetic run in fifty ended in another state."}, "notes": ["A learned potential took the relaxation's first steps, and DFT finished it. No distortion of lower symmetry was looked for, except any that an order of spins or orbitals brings, so the crystal may be unstable against one.", "The values with spin–orbit coupling rest on a further run, with no atom moved. All the others leave it out. In our tests on six compounds, our DFT code and VASP differed by 0.01 eV per atom on average in the coupling's effect on the formation energy.", "The hull is built from a list of measured and predicted phases of these elements, in the same method. Most of those were relaxed by a learned potential and then loosely by DFT, which in a few left the potential's cell as it was.", "In our tests the cohesive energies of 22 transition metals missed by 0.4 eV per atom on average, and a compound carries its elements' errors in proportion.", "The states at the Fermi level are averaged over about 0.1 eV.", "The formation energy is relative to fcc Pt, fcc Au and α-rhombohedral B.", "Our list of phases has no other structure of this formula, so none was compared."], "structure": {"cell": {"a": 3.179, "c": 12.72}, "sites": [["Pt", "4e", 0, 0, 0.3605], ["Au", "2a", 0, 0, 0], ["B", "4d", 0, 0.5, 0.25]], "relaxed_in": "r²SCAN", "before_relaxation": {"source": "a calculated one from the Alexandria database", "space_group": "I4/mmm", "cell": {"a": 3.205, "c": 12.814}, "sites": [["Pt", "4e", 0, 0, 0.3599], ["Au", "2a", 0, 0, 0], ["B", "4d", 0, 0.5, 0.25]]}}, "values": {"formation_energy_eV_per_atom": -0.156, "energy_above_hull_meV_per_atom": 15, "cohesive_energy_eV_per_atom": 5.59, "band_gap_eV": 0.0, "states_at_fermi_level_per_eV_per_atom": 0.22, "unenhanced_sommerfeld_coefficient_mJ_per_K2_per_mol_of_atoms": 0.52, "density_g_per_cm3": 15.73, "volume_Å3_per_atom": 12.85, "magnetic_order": "none", "formation_energy_with_spin_orbit_eV_per_atom": -0.139, "band_gap_with_spin_orbit_eV": 0.0, "states_at_fermi_level_with_spin_orbit_per_eV_per_atom": 0.23, "dimensions_of_bonding": 3, "is_polar": false, "nearest_neighbours_Å": {"Pt–B": 2.12, "Pt–Au": 2.86}, "neighbours": {"Pt": "4 B at 2.12 Å and 4 Au at 2.86 Å", "Au": "8 Pt at 2.86 Å and 4 Au at 3.18 Å", "B": "4 Pt at 2.12 Å and 4 B at 2.25 Å"}, "shortest_distances_of_other_pairs_Å": {"Pt–Pt": 3.18}, "lowest_mixture_of_other_formulas": [{"formula": "Pt2B", "space_group": "Pnnm", "share_of_atoms": 0.6, "formation_energy_eV_per_atom": -0.285, "structure_is_by_analogy": true}, {"formula": "Au", "share_of_atoms": 0.2}, {"formula": "B", "share_of_atoms": 0.2}], "energy_above_that_mixture_meV_per_atom": 15}, "notes_on_the_results": {"notes": ["No lower state came from starting with parallel spins."]}, "run_times": {"relaxation_and_ground_state": ["The learned potential PET-MAD, first guess at the structure, which DFT may not use (5 atoms): 11 s on 4 vCPUs (AMD EPYC).", "Our DFT code, r²SCAN single point, 5 runs (5 atoms): from 5 s (128 k-points, spin-polarised) to 12 s (1,600 k-points) on 4 vCPUs (AMD EPYC), summing to 36 s.", "Our DFT code, r²SCAN relaxation (5 atoms, 576 k-points, 7 steps): 10 s on 4 vCPUs (AMD EPYC).", "Our DFT code, r²SCAN single point with band energies (5 atoms, 675 k-points, bands at 283 k-points): 12 s on 4 vCPUs (AMD EPYC).", "Our DFT code, r²SCAN single point with density of states (5 atoms, 486 k-points, 3,888-point k-mesh for the density of states): 8 s on 4 vCPUs (AMD EPYC).", "Our DFT code, r²SCAN+SOC single point with density of states (5 atoms, 486 k-points, 3,888-point k-mesh for the density of states): 14 s on 16 vCPUs (AMD EPYC).", "Together these used 8.9 vCPU-minutes."]}}